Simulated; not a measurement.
{"formula": "SrRhPdSnSb", "space_group": "P4/nmm", "property": "orbital make-up of the electronic states", "method": {"name": "r²SCAN, with Löwdin's projections of the states", "program": "our DFT code", "known_error": "In our tests on 61 crystals, our DFT code and VASP agreed within 0.05 eV on a centre and 1 point on a share nine times in ten, but another choice of orbitals often changes a share by 10 to 60% of itself, and typically moves a centre by 0.1 eV, or by 0.3 for an early metal's d and 0.7 for a metal's p."}, "notes": ["Our DFT code projects the states on free atoms' orbitals, made orthogonal by Löwdin's method, and our own script averages over energy, so counts and shares are approximate.", "A shell's centre is the mean energy of the middle 80% of its filled states, over all its element's atoms, and its marks are the means around their 10% and 90% points. Its count includes its share of the bonds, so a formally empty shell has one too.", "Energies are from the Fermi level, and states are counted down to −12 eV, or −17 for Sn 5s, Sn 5p, Sb 5s and Sb 5p. A shell may have gaps between its marks, so its centre is a mean and needn't be a level. Weight in a distant band can pull a mark far out, and the centre too.", "Densities of states are of both spins, and are converged to about 5%, except beside narrow peaks and in dips. Those at the Fermi level are averaged over about 0.1 eV, so beside a steep edge they take in its tail.", "The rest of the states lies in shells that aren't named, such as most elements' outer s, or in no orbital, as between the atoms. Most metals' empty p shells aren't projected on, so their neighbours' counts and shares take in part of that weight.", "The empty d shell of Sr is projected on for the shares, and not for the counts.", "The d shell of Sr is wide enough to take in part of the neighbours' states, so its weight at the Fermi level can be too high.", "These states are calculated without spin–orbit coupling, which would split Sb 5p and Sn 5p."], "structure": {"origin_choice": 2, "cell": {"a": 4.622, "c": 10.609}, "sites": [["Sr", "2c", 0.25, 0.25, 0.2425], ["Rh", "2c", 0.25, 0.25, 0.6242], ["Pd", "2a", 0.75, 0.25, 0], ["Sn", "2b", 0.75, 0.25, 0.5], ["Sb", "2c", 0.25, 0.25, 0.8672]], "relaxed_in": "r²SCAN", "starting_structure": "a calculated one from the Open Quantum Materials Database"}, "values": {"filled_shells": {"Rh 4d": {"electrons_per_atom": 8.6, "centre_eV": -2.35, "lower_mark_eV": -4.1, "upper_mark_eV": -1.0}, "Pd 4d": {"electrons_per_atom": 9.4, "centre_eV": -3.08, "lower_mark_eV": -4.5, "upper_mark_eV": -1.5}, "Sn 5s": {"electrons_per_atom": 1.4, "centre_eV": -7.72, "lower_mark_eV": -9.4, "upper_mark_eV": -3.5}, "Sn 5p": {"electrons_per_atom": 2.8, "centre_eV": -2.95, "lower_mark_eV": -6.2, "upper_mark_eV": -0.4}, "Sb 5s": {"electrons_per_atom": 1.6, "centre_eV": -9.85, "lower_mark_eV": -10.5, "upper_mark_eV": -5.0}, "Sb 5p": {"electrons_per_atom": 3.7, "centre_eV": -3.24, "lower_mark_eV": -4.9, "upper_mark_eV": -0.5}}, "states_at_the_fermi_level_per_eV_per_atom": 0.65, "mean_states_per_eV_per_atom_in_ranges_from_the_fermi_level": {"−1.5 to 0 eV": 0.63, "−0.3 to 0 eV": 0.62, "0 to 0.3 eV": 0.5, "0 to 1.5 eV": 0.38}, "shares_at_the_fermi_level_percent": {"Sb 5p": 22, "Rh 4d": 21, "Sr 4d": 17, "Sn 5p": 17, "Pd 4d": 14, "Sb 5s": 2, "Sn 5s": 1, "the rest": 6}, "states_at_the_fermi_level_per_eV_per_atom_of_its_element": {"Sr 4d": 0.56, "Rh 4d": 0.67, "Pd 4d": 0.44, "Sn 5s": 0.043, "Sn 5p": 0.54, "Sb 5s": 0.053, "Sb 5p": 0.73}}, "ground_state": {"method": "r²SCAN", "program": "our DFT code", "energy_above_hull_meV_per_atom": 19, "magnetic_order": "none"}, "notes_on_the_results": {"notes": ["Within 1.5 eV of the Fermi level the density of states, per eV and atom and averaged over about 0.1 eV, is highest (0.70) at −0.75 eV. Within 1.5 eV of the Fermi level it is lowest (0.30) at +1.45 eV."]}, "run_times": {"this_property": ["Our DFT code, r²SCAN single point with density of states, 2 runs (10 atoms, 256 k-points, 1,372-point k-mesh for the density of states): 18 to 20 s each on 16 vCPUs (AMD EPYC).", "Of these, the runs added for the analysis of the shells (methods run: r²SCAN) used 4.8 vCPU-minutes.", "Of these, the runs added for the analysis of the Fermi level (methods run: r²SCAN) used 5.3 vCPU-minutes.", "A calculation may also rest on runs that weren't added for it."]}}